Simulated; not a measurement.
{"material": "amorphous Si₅₁Sr₃₄Al₁₅ oxide", "nominal_atomic_percent": {"Al": 5.8, "O": 61.32, "Si": 19.73, "Sr": 13.15}, "how_its_cells_were_made": "The learned potential PET-MAD-S 1.6 cooled 6 melts of about 102 atoms (starting temperature 4000 to 4200 K) at 87 to 93 K/ps, with its pressure corrected to DFT's, to 45% of their starting temperature, and then to 300 K in a few ps. VASP, in r²SCAN+rVV10 without spin, then relaxed each glass's atoms and volume at 0 K. Springs kept the hot anions from pairing. So fast a quench leaves more disorder than a real glass has, and the composition may really crystallise or unmix.", "cell": "Number 2 of 6. One cell's values scatter about the glass's.", "atoms_in_the_cell": {"Al": 6, "O": 62, "Si": 20, "Sr": 13}, "structure": {"method": "A learned potential's quench, last relaxed in r²SCAN+rVV10 by our DFT code.", "cubic_cell_side_angstrom": 11.321, "positions_angstrom": {"Al": [[6.33, 9.54, 1.84], [9.19, 7.61, 10.99], [5.06, 0.93, 9.91], [2.65, 8.95, 4.56], [4.7, 9.19, 8.79], [9.62, 1.15, 1.53]], "O": [[4.67, 4.08, 10.71], [7.53, 4.3, 9.29], [7.48, 3.05, 7.0], [4.56, 10.84, 9.11], [2.18, 8.32, 2.98], [10.5, 2.33, 7.66], [6.04, 10.75, 3.08], [2.56, 4.1, 9.05], [0.99, 0.44, 8.36], [10.16, 4.62, 2.26], [8.25, 6.73, 6.99], [8.49, 10.37, 4.55], [10.65, 5.11, 4.9], [6.56, 2.17, 4.2], [4.3, 9.49, 4.44], [1.51, 6.26, 9.91], [0.41, 9.31, 6.86], [8.23, 2.06, 2.1], [4.51, 2.22, 2.5], [2.34, 9.04, 11.24], [9.47, 8.54, 2.72], [6.61, 4.15, 2.45], [8.24, 7.31, 9.58], [4.94, 9.38, 0.85], [8.55, 6.23, 3.59], [11.01, 0.41, 5.97], [3.32, 5.87, 3.3], [6.42, 1.92, 9.34], [8.63, 3.65, 4.18], [3.73, 1.95, 9.28], [0.52, 4.42, 0.22], [1.95, 10.46, 5.11], [3.84, 7.12, 1.11], [11.01, 9.53, 4.38], [4.48, 7.97, 10.01], [8.27, 6.97, 0.99], [10.51, 7.29, 8.31], [8.8, 9.24, 7.78], [7.01, 11.04, 7.03], [1.3, 3.71, 2.73], [5.13, 0.97, 0.33], [3.51, 11.19, 2.39], [3.58, 8.92, 7.46], [0.86, 5.27, 7.37], [2.64, 1.8, 0.7], [4.43, 0.8, 4.71], [3.21, 6.35, 7.89], [10.8, 7.02, 11.3], [4.3, 3.54, 4.77], [5.17, 3.9, 8.14], [1.46, 6.44, 1.4], [10.92, 2.26, 1.21], [7.71, 10.0, 0.93], [9.27, 0.59, 11.24], [6.83, 8.11, 2.91], [7.62, 10.61, 9.69], [2.44, 7.53, 5.59], [1.64, 2.11, 6.46], [9.76, 9.33, 10.83], [10.15, 11.08, 2.48], [6.29, 8.83, 8.15], [5.05, 7.04, 6.18]], "Si": [[4.92, 2.26, 4.1], [3.9, 1.12, 1.39], [0.42, 10.31, 5.64], [0.09, 3.71, 1.72], [8.95, 7.62, 8.13], [0.38, 1.4, 7.17], [9.63, 9.97, 3.56], [7.49, 3.03, 3.16], [8.26, 7.44, 2.51], [4.08, 3.53, 9.33], [7.42, 10.03, 8.19], [0.73, 6.04, 0.0], [3.6, 7.45, 6.74], [9.57, 4.94, 3.75], [2.75, 6.96, 2.3], [1.94, 5.51, 8.5], [6.72, 3.21, 8.37], [3.85, 8.46, 0.11], [8.57, 10.48, 11.0], [4.55, 10.87, 3.62]], "Sr": [[8.5, 1.18, 5.92], [9.52, 4.5, 7.49], [0.61, 9.2, 9.14], [3.32, 0.42, 7.07], [5.57, 5.6, 4.26], [3.36, 4.14, 1.45], [11.23, 7.17, 6.0], [0.46, 9.17, 1.46], [6.94, 3.22, 0.13], [6.66, 9.03, 5.45], [1.82, 4.09, 5.1], [6.12, 6.32, 8.7], [1.14, 2.08, 10.2]]}}, "density": {"method": "The volume that VASP's r²SCAN+rVV10 gave after the learned potential's quench.", "known_error": "It was 4% from the measured density (root mean square) in 45 oxide glasses and dense films.", "g_per_cm3": 3.27}, "thermal_conductivity": {"method": "Calculated by the harmonic theory of Allen and Feldman, in r²SCAN+rVV10 without spin, by our plane-wave PAW DFT code. That relaxed the cell's atoms again at its volume, to 0.003 eV/Å, and found its force constants by perturbation theory, at 500 eV and Γ. They were interpolated to 4×4×4 wavevectors, with the long-ranged forces of the Born charges. A mode's diffusivity sums its couplings to the others by the heat flux, and we gave that sum's delta function a Gaussian's standard deviation of 1.3 meV, which is four spacings of the lower half of the modes. The modes have Bose–Einstein statistics, and the structure is frozen at every temperature. Anharmonicity, the long free paths of sound waves, any electrons' heat and a film's interfaces are left out.", "known_error": "It usually reads low, and it failed its check on films. For about 55 bulk oxide glasses at room temperature, it gave a median 0.8 of the measured value, and 0.65 to 1.1 for eight in ten. About a quarter of those were measured as diffusivities, which we multiplied by our own heat capacities. For 19 oxide and nitride films the median was 0.8 too, but that range was 0.5 to 1.6, and it predicted the changes between one laboratory's films no better than assuming none. In–Zn and In–Ga–Zn oxides read 0.45 to 0.75, and no oxide of Hf or Zr could be checked. Other temperatures are nearly unchecked, and the cold values can be much lower still, as Si₃N₄'s was at 100 K.", "at_300_k_w_per_m_k": 0.624, "along_x_y_and_z_at_300_k_w_per_m_k": [0.616, 0.695, 0.56], "by_temperature_w_per_m_k": {"100 K": 0.357, "150 K": 0.462, "200 K": 0.533, "250 K": 0.585, "300 K": 0.624, "400 K": 0.679, "500 K": 0.714, "600 K": 0.737}}, "dielectric_response": {"method": "Perturbation theory in r²SCAN+rVV10 by our DFT code, on a shifted 2×2×2 mesh, with the ions' part from the harmonic modes at Γ. One soft mode can dominate that part in a cell.", "known_error": "These weren't themselves checked against measurements. In 356 oxide cells both constants were a median 2% above those of a method in VASP, whose static constant erred by about 25% against measured oxides. That one was 1.6 to 1.8 times too high for five of nine films with much La or Zr, and only 0.4 to 0.6 of the four highest measured constants, those of Nb₂O₅, SrTa₂O₆, LaLuO₃ and a bismuth borate.", "electronic_dielectric_constant": 2.57, "static_dielectric_constant": 8.74, "mean_born_charges_e": {"Al": 2.67, "O": -1.74, "Si": 3.01, "Sr": 2.44}}, "run_times": ["r²SCAN+rVV10 relaxation, perturbation theory with a field and Allen–Feldman sums in our DFT code (101 atoms): 470 s on 16 vCPUs (AMD EPYC)."]}